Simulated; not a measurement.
{"material": "amorphous B₀.₈Hf₀.₂O₁.₃₇N₀.₁₅ on monolayer WSe₂", "family": "amorphous insulators on monolayer channels", "design": {"channel": "WSe2", "host": "B", "guest": "Hf", "share": 0.2, "nitrogen": 0.1}, "what": "one cell of amorphous B₀.₈Hf₀.₂O₁.₃₇N₀.₁₅", "formula": "Hf10B40N8O68", "method": "Quenched from the melt with the learned potential PET-MAD, which also gave the vibrations, and relaxed with its cell in r²SCAN (our DFT code). The gap with vibrations is from one snapshot, so its difference from the gap at rest is noisy. A gap is at Γ. It passes over one filled level for every 20 anions, and up to as many empty ones that are spread over fewer than ten atoms. The optical permittivity is from r²SCAN in VASP.", "check_against_measurements": {"summary": "This method failed its check, against 20 barriers for holes by photoemission on MoS₂ and WS₂ of one or more layers. A change of insulator was 1.31 eV off (root mean square), where 0.5 was allowed and predicting no change gives 1.28. The values were 1.0 eV off, and the worst, one each of TiO₂ and ZnO, 2.5 eV. Three changes of channel on silica were 0.95 eV off, against 0.57. Six conduction edges by internal photoemission were from 0.4 eV too low to 1.4 eV too high. These figures are from before hydrogen was tethered to the anions in the melt. The channel's gap, which the barrier for electrons subtracts, is unchecked, as are the density, the permittivity and the bonds.", "properties": {}}, "caveats": ["By our own rule, a cell is partly crystallised if its cations' strongest Bragg peak is over half a perfect crystal's. Glassy ones have 0.15 to 0.4 of it, and some lie between.", "The hybrid's gaps of these glasses can miss those of real films by about 2 eV either way. Silica's is 9.9 eV against a measured 8.9 (Afanas'ev and Stesmans, 2000)."], "quench_ps": 14.4, "partly_crystallised": false, "density_g_cm3": 3.373, "optical_permittivity_zz": 2.614, "gap_ev": {"r2scan": 5.324, "hse06": 6.476, "dielectric_dependent_pbe0": 8.551, "dielectric_dependent_pbe0_with_vibrations": 8.059}, "cations": {"B": {"anions_around": 3.0, "median_bond_angstrom": 1.377}, "Hf": {"anions_around": 5.6, "median_bond_angstrom": 2.039}}, "largest_force_left_ev_angstrom": 0.041, "structure_from_learned_potential": {"lattice_angstrom": [[11.924, 0.0, 0.0], [0.0, 11.924, 0.0], [0.0, 0.0, 11.924]], "sites_fractional": [["B", 0.0032, 0.105, 0.7593], ["O", 0.1112, 0.7817, 0.1197], ["O", 0.8583, 0.6211, 0.774], ["O", 0.0949, 0.4055, 0.0956], ["O", 0.5274, 0.3459, 0.6863], ["B", 0.972, 0.9803, 0.1807], ["O", 0.4861, 0.7032, 0.6878], ["B", 0.5835, 0.7246, 0.1937], ["O", 0.4064, 0.2492, 0.8077], ["B", 0.6325, 0.0939, 0.8007], ["B", 0.1062, 0.4103, 0.9842], ["O", 0.9145, 0.9084, 0.2478], ["O", 0.742, 0.071, 0.8295], ["B", 0.1803, 0.8628, 0.6984], ["O", 0.8096, 0.1592, 0.9949], ["B", 0.1425, 0.6094, 0.9189], ["B", 0.7251, 0.6384, 0.0734], ["N", 0.622, 0.6208, 0.1379], ["B", 0.7168, 0.1655, 0.32], ["B", 0.5411, 0.7913, 0.394], ["B", 0.4455, 0.4035, 0.4604], ["B", 0.5105, 0.2632, 0.764], ["N", 0.0877, 0.007, 0.1904], ["Hf", 0.5777, 0.847, 0.7844], ["Hf", 0.8018, 0.874, 0.0153], ["O", 0.2303, 0.5821, 0.6848], ["O", 0.4216, 0.515, 0.4881], ["B", 0.8255, 0.1258, 0.8852], ["Hf", 0.125, 0.8213, 0.9578], ["O", 0.2801, 0.8885, 0.9701], ["B", 0.3676, 0.2023, 0.9017], ["O", 0.2663, 0.5562, 0.2118], ["O", 0.7819, 0.7374, 0.0981], ["O", 0.0544, 0.6787, 0.6553], ["O", 0.4345, 0.8005, 0.8736], ["O", 0.4131, 0.1953, 0.0125], ["O", 0.1823, 0.1772, 0.5295], ["B", 0.8444, 0.7194, 0.4438], ["B", 0.9912, 0.3594, 0.8352], ["O", 0.9033, 0.4349, 0.5726], ["Hf", 0.342, 0.6706, 0.7745], ["O", 0.0814, 0.4998, 0.5751], ["O", 0.9382, 0.8485, 0.9279], ["B", 0.1545, 0.0464, 0.0994], ["B", 0.1281, 0.5951, 0.6436], ["N", 0.5159, 0.7045, 0.4792], ["O", 0.1589, 0.4992, 0.9336], ["O", 0.7897, 0.6929, 0.5396], ["O", 0.1176, 0.4739, 0.3151], ["O", 0.4074, 0.073, 0.3977], ["O", 0.1018, 0.858, 0.7877], ["O", 0.5599, 0.3834, 0.4611], ["B", 0.1253, 0.767, 0.2301], ["Hf", 0.7802, 0.5017, 0.8404], ["O", 0.6911, 0.8375, 0.9014], ["O", 0.1842, 0.0299, 0.3747], ["O", 0.1136, 0.0944, 0.7943], ["O", 0.6268, 0.2214, 0.3645], ["O", 0.8406, 0.8312, 0.6756], ["N", 0.7239, 0.4314, 0.6705], ["Hf", 0.9884, 0.5097, 0.4198], ["O", 0.8225, 0.2015, 0.3392], ["B", 0.9119, 0.9099, 0.365], ["B", 0.5172, 0.5014, 0.8952], ["Hf", 0.2799, 0.1859, 0.4011], ["O", 0.0674, 0.3265, 0.9143], ["B", 0.6235, 0.0162, 0.2051], ["O", 0.2605, 0.0897, 0.1204], ["N", 0.9323, 0.368, 0.3517], ["B", 0.7848, 0.4, 0.5756], ["O", 0.7091, 0.0774, 0.2465], ["O", 0.3682, 0.3265, 0.4356], ["O", 0.952, 0.2105, 0.133], ["O", 0.9769, 0.0967, 0.6516], ["N", 0.2638, 0.1441, 0.9216], ["O", 0.5546, 0.482, 0.0012], ["O", 0.6042, 0.4741, 0.8162], ["Hf", 0.0826, 0.0445, 0.5298], ["O", 0.8933, 0.6351, 0.3839], ["B", 0.6429, 0.3125, 0.4363], ["B", 0.1679, 0.5648, 0.2663], ["B", 0.4753, 0.9957, 0.3565], ["B", 0.3774, 0.5646, 0.2339], ["O", 0.0432, 0.6655, 0.9112], ["O", 0.232, 0.6835, 0.9136], ["O", 0.4237, 0.5474, 0.8601], ["B", 0.4525, 0.6109, 0.4342], ["B", 0.5405, 0.5394, 0.1], ["O", 0.5209, 0.7932, 0.1227], ["B", 0.5492, 0.7297, 0.594], ["O", 0.6019, 0.2044, 0.7998], ["O", 0.5624, 0.0103, 0.77], ["B", 0.8913, 0.1386, 0.0739], ["O", 0.1497, 0.9194, 0.6049], ["O", 0.2793, 0.8127, 0.7099], ["O", 0.177, 0.2428, 0.2829], ["B", 0.6158, 0.4152, 0.7109], ["B", 0.0011, 0.4349, 0.6341], ["O", 0.903, 0.0197, 0.0924], ["B", 0.3887, 0.8744, 0.9506], ["O", 0.4189, 0.6238, 0.3227], ["N", 0.6427, 0.7982, 0.6306], ["Hf", 0.9534, 0.755, 0.7697], ["O", 0.1532, 0.8496, 0.3048], ["O", 0.8838, 0.3776, 0.8626], ["Hf", 0.0476, 0.3162, 0.226], ["O", 0.03, 0.382, 0.7276], ["B", 0.8408, 0.3044, 0.3906], ["O", 0.6028, 0.7584, 0.3005], ["O", 0.5029, 0.8972, 0.413], ["O", 0.8488, 0.8296, 0.4148], ["B", 0.1455, 0.9639, 0.2935], ["O", 0.4442, 0.5165, 0.1562], ["O", 0.1109, 0.6625, 0.2803], ["B", 0.7589, 0.7786, 0.6141], ["B", 0.5405, 0.8957, 0.0788], ["O", 0.9306, 0.1335, 0.8448], ["O", 0.7606, 0.5694, 0.9916], ["O", 0.5201, 0.0075, 0.2481], ["B", 0.3131, 0.1369, 0.0315], ["O", 0.9649, 0.9903, 0.422], ["N", 0.7566, 0.339, 0.4746], ["O", 0.6432, 0.9538, 0.1065], ["O", 0.4694, 0.9422, 0.0048], ["O", 0.1126, 0.0341, 0.9895], ["B", 0.1611, 0.0937, 0.8967]]}, "structure_after_r2scan": {"lattice_angstrom": [[11.754, 0.159, -0.153], [0.159, 12.022, -0.527], [-0.153, -0.527, 11.934]], "sites_fractional": [["B", 0.9566, 0.1083, 0.7191], ["O", 0.1026, 0.7777, 0.0951], ["O", 0.8219, 0.6374, 0.7744], ["O", 0.1198, 0.4248, 0.1197], ["O", 0.5316, 0.3281, 0.692], ["B", 0.9719, 0.9976, 0.1567], ["O", 0.4924, 0.709, 0.6946], ["B", 0.5633, 0.7305, 0.1938], ["O", 0.3948, 0.2142, 0.764], ["B", 0.6205, 0.0962, 0.8419], ["B", 0.1272, 0.4301, 0.0089], ["O", 0.9148, 0.912, 0.1991], ["O", 0.7214, 0.082, 0.9034], ["B", 0.1704, 0.8536, 0.6831], ["O", 0.8791, 0.195, 0.9624], ["B", 0.1476, 0.6171, 0.9173], ["B", 0.7108, 0.6402, 0.0736], ["N", 0.604, 0.6284, 0.1305], ["B", 0.7326, 0.1547, 0.3293], ["B", 0.5347, 0.7883, 0.4079], ["B", 0.4529, 0.4022, 0.4912], ["B", 0.5053, 0.2461, 0.758], ["N", 0.0912, 0.0143, 0.1657], ["Hf", 0.5732, 0.8489, 0.798], ["Hf", 0.8008, 0.8723, 0.0291], ["O", 0.2252, 0.5724, 0.7026], ["O", 0.438, 0.5182, 0.5194], ["B", 0.8194, 0.1352, 0.879], ["Hf", 0.1151, 0.8292, 0.9448], ["O", 0.2655, 0.9046, 0.9733], ["B", 0.3448, 0.1852, 0.8565], ["O", 0.2892, 0.5372, 0.3002], ["O", 0.7689, 0.7387, 0.0989], ["O", 0.0357, 0.6306, 0.6348], ["O", 0.4217, 0.8119, 0.8762], ["O", 0.3891, 0.202, 0.969], ["O", 0.1766, 0.1664, 0.5407], ["B", 0.8418, 0.7382, 0.4174], ["B", 0.028, 0.3651, 0.8443], ["O", 0.9183, 0.4113, 0.6001], ["Hf", 0.3439, 0.6747, 0.7729], ["O", 0.105, 0.4501, 0.5893], ["O", 0.9296, 0.8443, 0.9236], ["B", 0.145, 0.0628, 0.075], ["B", 0.1272, 0.5595, 0.6492], ["N", 0.5196, 0.7037, 0.4878], ["O", 0.1682, 0.5228, 0.9658], ["O", 0.762, 0.7998, 0.4781], ["O", 0.0991, 0.5157, 0.3422], ["O", 0.4084, 0.0752, 0.4241], ["O", 0.0908, 0.8469, 0.7695], ["O", 0.5671, 0.3746, 0.4781], ["B", 0.1423, 0.7684, 0.2001], ["Hf", 0.7895, 0.5054, 0.8423], ["O", 0.6865, 0.8349, 0.9139], ["O", 0.1833, 0.0414, 0.3562], ["O", 0.0563, 0.0987, 0.7818], ["O", 0.6383, 0.2113, 0.3716], ["O", 0.8503, 0.829, 0.6578], ["N", 0.7349, 0.4025, 0.6884], ["Hf", 0.9832, 0.5137, 0.4616], ["O", 0.8368, 0.2009, 0.3329], ["B", 0.9247, 0.8854, 0.3133], ["B", 0.5178, 0.4994, 0.8945], ["Hf", 0.281, 0.1919, 0.4254], ["O", 0.1009, 0.3412, 0.9302], ["B", 0.6284, 0.0015, 0.2325], ["O", 0.2431, 0.1226, 0.0891], ["N", 0.9405, 0.3729, 0.3689], ["B", 0.7992, 0.3779, 0.5928], ["O", 0.7243, 0.0513, 0.2733], ["O", 0.3698, 0.3284, 0.4786], ["O", 0.979, 0.231, 0.1368], ["O", 0.9586, 0.098, 0.6068], ["N", 0.2413, 0.1295, 0.8796], ["O", 0.5324, 0.4753, 0.0025], ["O", 0.6107, 0.4614, 0.8261], ["Hf", 0.0821, 0.0318, 0.5084], ["O", 0.873, 0.6325, 0.4398], ["B", 0.6526, 0.3047, 0.4465], ["B", 0.1806, 0.5753, 0.291], ["B", 0.4771, 0.9922, 0.3853], ["B", 0.3963, 0.5476, 0.2621], ["O", 0.0452, 0.6607, 0.8829], ["O", 0.2334, 0.6941, 0.9094], ["O", 0.4332, 0.5566, 0.8506], ["B", 0.4798, 0.5932, 0.4516], ["B", 0.519, 0.5477, 0.0963], ["O", 0.5012, 0.8026, 0.1296], ["B", 0.5515, 0.7385, 0.603], ["O", 0.5946, 0.2035, 0.8183], ["O", 0.5542, 0.0113, 0.8043], ["B", 0.9195, 0.1647, 0.0632], ["O", 0.1403, 0.9148, 0.5957], ["O", 0.2704, 0.7993, 0.6915], ["O", 0.189, 0.2644, 0.3077], ["B", 0.6236, 0.3927, 0.7242], ["B", 0.0251, 0.3902, 0.645], ["O", 0.8977, 0.0525, 0.0862], ["B", 0.3763, 0.8871, 0.9577], ["O", 0.4842, 0.5614, 0.3373], ["N", 0.6435, 0.8094, 0.6424], ["Hf", 0.9436, 0.7417, 0.7579], ["O", 0.1742, 0.8602, 0.2707], ["O", 0.9318, 0.4247, 0.8648], ["Hf", 0.0641, 0.3396, 0.2427], ["O", 0.0567, 0.3343, 0.7332], ["B", 0.853, 0.3028, 0.3952], ["O", 0.5793, 0.757, 0.3043], ["O", 0.4978, 0.8956, 0.439], ["O", 0.8883, 0.7817, 0.3274], ["B", 0.1534, 0.9725, 0.2663], ["O", 0.4175, 0.5418, 0.1506], ["O", 0.1488, 0.6684, 0.2441], ["B", 0.7525, 0.8144, 0.5938], ["B", 0.5285, 0.8998, 0.0912], ["O", 0.8532, 0.1274, 0.7711], ["O", 0.7522, 0.5624, 0.9965], ["O", 0.5283, 0.9984, 0.2815], ["B", 0.2907, 0.1482, 0.9925], ["O", 0.9721, 0.9577, 0.3899], ["N", 0.7686, 0.3316, 0.4829], ["O", 0.6354, 0.9487, 0.1232], ["O", 0.4577, 0.951, 0.0208], ["O", 0.0913, 0.0438, 0.9678], ["B", 0.1278, 0.0934, 0.8699]]}, "run_times": ["r²SCAN and HSE06 on the channel in our DFT code, 2 runs (3 to 12 atoms): 24 to 45 s each on 16 vCPUs (AMD EPYC, Intel Xeon).", "melt, quench and vibrations of the glass with PET-MAD, 6 runs (126 atoms): 2,631 to 3,437 s each on 4 vCPUs (AMD EPYC).", "r²SCAN relaxation of the glass in our DFT code, 6 runs (126 atoms): 269 to 983 s each on 16 vCPUs (AMD EPYC, Intel Xeon).", "levels of the glass in our DFT code, once with HSE06 and twice with dielectric-dependent PBE0, 6 runs (126 atoms): 377 to 813 s each on 16 vCPUs (AMD EPYC, Intel Xeon).", "melt and quench of the film with PET-MAD, 16 runs (163 atoms): 1,675 to 3,183 s each on 4 vCPUs (AMD EPYC, Intel Xeon).", "relaxation of the sheet on the film with PET-MAD and D3, 16 runs (199 atoms): 659 to 969 s each on 4 vCPUs (AMD EPYC).", "r²SCAN+rVV10 relaxation of the stack in our DFT code, 15 runs (199 atoms): 101 to 188 s each on 16 vCPUs (AMD EPYC).", "r²SCAN+rVV10 relaxation of the stack in our DFT code, with no result as it stopped with an error, 2 runs: 272 to 285 s each on 16 vCPUs (AMD EPYC)."]}